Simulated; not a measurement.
{"property": "XPS core-level shifts at a defect", "host": "4H-SiC", "formula": "SiC", "space_group": "P6_3mc", "defect": "Sc on a site of Si next to Ti on a site of Si", "symbol": "Sc_Si–Ti_Si(-1)", "charge": -1, "series": ["Core-level shifts of Sc in 4H-SiC", "Core-level shifts of Ti in 4H-SiC", "Core-level shifts of the host's atoms around a guest on a site of Si next to Ti on a site of Si in 4H-SiC"], "method": "Every value is calculated by DFT, and not measured, in the plane-wave PAW program VASP 6.6.1. The cell has 160 sites, on a lattice from r²SCAN in our DFT code, with one mean-value k-point, a cutoff of 410 eV and the PAW files C, Sc_sv, Si_GW and Ti_sv. The start is the lowest state of this charge in an earlier search of many sites, shapes and spins, in r²SCAN and HSE06. Its relaxation is in the meta-GGA r²SCAN, as a closed shell. That state's bonds, charges and core levels are used to choose at most three atoms, within 5.5 Å of the defect. On that structure, r²SCAN, the screened hybrid HSE06 and the GGA PBEsol give each one's binding energy as the difference of two total energies (ΔSCF), without and with a whole core hole. Its electron leaves the cell, the valence electrons relax, and the atoms and the other core electrons are held. The hole has no spin, and there is no spin–orbit coupling. Such an energy holds a constant of the PAW file, so only its shift is given, from a reference in the same supercell. Our own code aligns each cell with the perfect one by its far atoms' core levels, and takes out the potential of a charged defect's images, as Kumagai and Oba's point charges (Phys. Rev. B 89, 195205) in the crystal's calculated static permittivity. Bader charges are from critic2, with the smooth valence density summed in the whole density's basins, so they can differ from all-electron ones. The warm-ups start from neutral atoms' density, which in a charged cell draws a harmless warning from VASP's mixer (BRMIX).", "definitions": "A positive shift is to a higher binding energy. It's that between two peaks of one sample, with one Fermi level, in the limit of few defects. A defect that moves the Fermi level also moves all the peaks together, which isn't counted. A charged defect's own potential is counted, with no screening by free carriers or by a nearby defect of the other sign. The initial-state part is from the Kohn–Sham core level in the ground state, and the screening part is the rest, which is negative where the electrons screen the hole better than at the reference. The final state is the one that an SCF with a closed shell reached, and there are no satellites, widths or intensities. Few atoms lie beside a dilute defect, so a shift doesn't show that its peak could be seen. A small v is a vacancy.", "lab_check": "This method missed its lab check, whose mark was a mean miss of 25%. On 36 shifts of a host's atom with one or two known bonds changed, r²SCAN's mean miss was 0.63 eV, or 56% of the measured shifts' mean size (59% in HSE06 and 52% in PBEsol). Of the 34 that were measured at 0.3 eV or more, it gave 33 the right sign and 1 almost no shift, but it gave the smaller shift of Si–H in silicon the wrong sign. All are lines of O, C, Si, Ge or As, so no metal's line was checked, and none was measured at a lone defect in a bulk crystal. They are of the same bond at a surface, at an interface or in a film, where its strain, screening and charge differ. Our shift was too large in 13 of the 14 where our defect was charged (mostly O–H), and too small in 15 of the 22 where it was neutral. On 6 shifts between two forms of a guest, mostly in heavily doped or implanted samples, r²SCAN's mean miss was 2.55 eV (89%), with every sign right. Most of that miss is from two shifts in SiO₂ between forms of opposite charge, which it made about 2.5 times too large.", "known_error": "In our tests in r²SCAN, a cell about twice as large moved 35 shifts at 16 charged defects by a mean 0.02 eV (1.5% of their mean size) and at most 0.08, and 12 shifts at 6 neutral ones by a mean 0.04 eV (6%) and at most 0.15, at a deep defect in silicon. A cutoff of 600 eV with harder PAW files for the light elements moved 20 shifts by a mean 0.01 eV (0.7%). Like atoms' core levels in the perfect cells differ by up to 0.04 eV, and mostly by under 0.01, so a shift of under 0.1 eV means little. Searching 61 defects again, with three times the random moves, found a lower state at 7 of their 183 stable charges (4%).", "lines": [{"line": "Sc 2p", "atom": "Sc1", "which": "the defect's own Sc", "neighbours_in_r²SCAN": "4 C at 2.10 to 2.14 Å", "Bader_charge_in_r²SCAN_e": 1.7, "against": "the line of Sc_Si(-1) in the same crystal", "shift_eV": {"r²SCAN": 0.06, "HSE06": 0.07, "PBEsol": 0.06}, "agreement_between_methods": "The three methods agree that it's within 0.1 eV of zero. They span 0.01 eV.", "parts_in_r²SCAN_eV": {"initial_state": 0.09, "screening": -0.03}, "alignment_and_images_included_in_r²SCAN_eV": 0.02, "reference_sites_in_r²SCAN": [{"neighbours": "4 C at 2.11 to 2.14 Å", "Bader_charge_e": 1.7}]}, {"line": "Ti 2p", "atom": "Ti2", "which": "the defect's own Ti", "neighbours_in_r²SCAN": "4 C at 1.92 to 2.03 Å", "Bader_charge_in_r²SCAN_e": 1.74, "against": "the line of Ti_Si(0) in the same crystal", "shift_eV": {"r²SCAN": -0.64, "HSE06": -0.64, "PBEsol": -0.62}, "agreement_between_methods": "The three methods agree on the sign. They span 0.02 eV, or 3% of their mean size.", "parts_in_r²SCAN_eV": {"initial_state": -0.67, "screening": 0.03}, "alignment_and_images_included_in_r²SCAN_eV": -0.33, "reference_sites_in_r²SCAN": [{"neighbours": "4 C at 2.00 to 2.02 Å", "Bader_charge_e": 1.77}]}, {"line": "C 1s", "atom": "C3", "which": "the C whose bonds the defect changes most, or one of several such, which is on or near a site of its own, 1.9 Å from the nearest part of the defect", "neighbours_in_r²SCAN": "2 Si at 1.81 to 1.82 Å, 1 Ti at 1.92 Å and 1 Sc at 2.10 Å", "Bader_charge_in_r²SCAN_e": -2.33, "against": "the line of C on the same kind of site in the perfect crystal", "shift_eV": {"r²SCAN": -1.59, "HSE06": -1.6, "PBEsol": -1.49}, "shift_from_the_mean_line_of_all_its_sites_eV": {"r²SCAN": -1.62, "HSE06": -1.62, "PBEsol": -1.52}, "agreement_between_methods": "The three methods agree on the sign. They span 0.11 eV, or 7% of their mean size.", "parts_in_r²SCAN_eV": {"initial_state": -1.33, "screening": -0.26}, "alignment_and_images_included_in_r²SCAN_eV": -0.31, "reference_sites_in_r²SCAN": [{"is_this_atom's": true, "share": 0.5, "neighbours": "4 Si at 1.88 to 1.90 Å", "Bader_charge_e": -2.73, "shift_from_the_mean_eV": -0.03}, {"share": 0.5, "neighbours": "4 Si at 1.89 Å", "Bader_charge_e": -2.73, "shift_from_the_mean_eV": 0.03}]}], "structure_in_r²SCAN": {"shape": "One Sc lies on a 4-fold site of Si, with 4 C at 2.10 to 2.14 Å. One Ti lies on a 4-fold site of Si, with 4 C at 1.92 to 2.03 Å. Those two atoms are 3.13 Å apart. The site of Si that holds Sc is of kind 1 of 2, which has 4 C at 1.88 to 1.89 Å in the perfect crystal. The site of Si that holds Ti is of kind 1 of 2, which has 4 C at 1.88 to 1.89 Å in the perfect crystal.", "largest_force_eV_per_Å": 0.02, "triplet_above_the_closed_shell_at_this_structure_and_k_point_eV": 2.7, "nearest_and_most_shifted_atoms": {"columns": "atom, x, y and z (Å from the defect's middle), Bader charge (e), and initial-state shift (eV; C 1s, Sc 2p, Si 2p and Ti 2p) from its own site in the perfect crystal, or for one of the defect's own atoms from its reference", "rows": ["Sc1 0.785 1.353 -0.015 +1.70 +0.09", "Ti2 -0.784 -1.353 0.015 +1.74 -0.67", "C3 0.862 -0.638 -0.679 -2.33 -1.33", "C4 -0.759 -3.254 -0.609 -2.52 -0.74", "C5 -2.416 -0.352 -0.624 -2.54 -0.75", "C6 -0.752 -1.314 2.047 -2.54 -0.69", "C7 -0.961 2.349 -0.647 -2.65 -1.32", "C8 2.531 2.355 -0.641 -2.64 -1.31", "C9 0.784 1.348 2.127 -2.65 -1.22", "C10 0.781 1.354 -3.052 -2.72 -0.14", "Si11 -0.755 -3.121 -2.468 +2.73 -0.28", "Si12 2.364 2.260 -2.461 +2.74 -0.47", "Si13 -0.801 2.260 -2.467 +2.74 -0.48", "Si14 -2.302 -4.016 0.061 +2.75 -0.32", "Si15 0.794 -0.465 -2.488 +2.74 -0.41", "Si16 -3.857 -1.309 0.053 +2.74 -0.26", "Si17 -2.349 1.386 0.043 +2.76 -0.53"]}, "references": {"Sc_Si(-1)": "One Sc lies on a 4-fold site of Si, with 4 C at 2.11 to 2.14 Å. The site of Si that holds Sc is of kind 1 of 2, which has 4 C at 1.88 to 1.89 Å in the perfect crystal.", "Ti_Si(0)": "One Ti lies on a 4-fold site of Si, with 4 C at 2.00 to 2.02 Å. The site of Si that holds Ti is of kind 1 of 2, which has 4 C at 1.88 to 1.89 Å in the perfect crystal."}, "primitive_cell_Å": ["3.0779 0.0000 0.0000", "-1.5390 2.6655 0.0000", "0.0000 0.0000 10.0772"], "supercell_matrix": [[0, 4, 0], [2, -1, -1], [-5, -2, 0]], "nearest_image_Å": 12.3}, "run_times": ["r²SCAN relaxation in VASP, with core levels and a triplet's single point, 3 runs (160 atoms): 356 to 446 s each on 16 vCPUs (AMD EPYC).", "r²SCAN relaxation of the perfect cell in VASP, with core levels and Bader charges (160 atoms): 369 s on 16 vCPUs (AMD EPYC).", "r²SCAN single point in VASP, and its Bader charges in critic2, 4 runs (160 atoms): 162 to 319 s each on 16 vCPUs (AMD EPYC).", "r²SCAN single points without a core hole and with each, in VASP, from a semilocal warm-up, 4 runs (160 atoms): 727 to 1,317 s each on 16 vCPUs (AMD EPYC, Intel Xeon).", "HSE06 single point without a core hole, in VASP, from a semilocal warm-up, 4 runs (160 atoms): 411 to 651 s each on 16 vCPUs (AMD EPYC).", "HSE06 single point with a core hole, in VASP, from a semilocal warm-up, 7 runs (160 atoms): 491 to 1,147 s each on 16 vCPUs (AMD EPYC, Intel Xeon).", "PBEsol single points without a core hole and with each, in VASP, from a semilocal warm-up, 4 runs (160 atoms): 249 to 508 s each on 16 vCPUs (AMD EPYC, Intel Xeon).", "PBEsol single point without a core hole, in VASP, from a semilocal warm-up (160 atoms): 72 s on 16 vCPUs (AMD EPYC)."]}